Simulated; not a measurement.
{"material": "amorphous SiO₂/largely crystalline HfO₂ with an oxide layer of 50% Pb and 50% Ti", "family": "dipole layers between amorphous silica and largely crystalline hafnia", "design": {"dopant": "Ti", "codopant": "Pb", "share": 50}, "added_cations_1e14_per_cm2": {"Pb": 3.63, "Ti": 3.63}, "method": "Learned potentials made this structure. NEP89 quenched the two films, and PET-MAD relaxed them, and then, with every mass set to 25 u, melted the middle of the stack at 5000 K, held it at 3200 K for 4.5 ps, cooled it to 1400 K in 9 ps and then to 100 K, and relaxed it. r²SCAN at 500 eV (PAW, Γ point, dipole correction) then relaxed it for up to 12 steps, towards 0.12 eV/Å. Atoms tagged 0 stayed where the potentials put them, and those tagged 2 moved as one body. The undoped stacks' and crystalline oxides' values were calculated beforehand in the DFT code, with the same PAW files. A threshold shift is the vacuum step of a blank, which is the same stack with a layer of HfO₂, less this stack's.", "check_against_measurements": "This method missed its check: for six elements, differences between mean shifts were 0.32 V off, where 0.25 was allowed and predicting no change gives 0.44. That supports a large change's direction, and not its size. The other quantities are unchecked. No measured shift was compared for Pb. Measured with Ti alone, in other stacks: about +0.25 V for 1 nm of its oxide (Maeng et al., Applied Physics Letters 96, 082905, 2010).", "limits": "There is no silicon channel, gate metal or fixed charge, and the layer was put at the interface by hand. The potentials have no explicit long-range electrostatics. PET-MAD's energies favour large dipoles more than r²SCAN's do, so it probably exaggerates differences between layers. The slab's free faces can set its gap. The melt's height is fixed by an assumed volume for each oxide, which the added thickness mostly repeats.", "note": "This is one small glass. Its step scatters from glass to glass by 0.6 to 1.2 V, depending on the layer, so only the mean of many is a prediction. A state's shares are as the DFT code divides it among the atoms, and another division would give other shares.", "zero_of_the_shifts": "The blank only adds HfO₂ to HfO₂, which should shift nothing, yet its vacuum step lies 0.26 ± 0.05 V from that of the stack with no layer, for an unknown cause. So the zero of these shifts is unsure by about that much, and those from the blank were mostly more negative than the measured ones.", "threshold_shift_of_all_cells_V": {"mean": -0.456, "standard_error": 0.061, "cells": 127, "mean_from_the_stack_with_no_layer": -0.196}, "r2SCAN": {"vacuum_step_hafnia_less_silica_eV": -1.874, "slab_gap_eV": 3.346, "highest_filled_state_shares": {"O": 0.88, "Si": 0.0, "Hf": 0.01, "Pb": 0.07, "Ti": 0.03}, "lowest_empty_state_shares": {"O": 0.22, "Si": 0.0, "Hf": 0.03, "Pb": 0.02, "Ti": 0.74}, "threshold_shift_V": 0.82, "largest_force_left_eV_per_angstrom": 0.228, "dopants": {"Pb": {"effective_coordination_number": 3.18, "oxygen_bond_angstrom": 2.331, "share_of_its_oxygens_on_Si": 0.13, "share_of_its_oxygens_on_Hf": 0.67}, "Ti": {"effective_coordination_number": 3.92, "oxygen_bond_angstrom": 1.833, "share_of_its_oxygens_on_Si": 0.15, "share_of_its_oxygens_on_Hf": 0.62}}, "Si_O_Si_bridges": 47, "oxygens_on_one_Si": 3, "O_O_bonds": 0}, "structure_from_the_learned_potentials": {"cell_angstrom": [10.5, 10.5, 29.0], "elements": "O Si O O O Si Si Si Si O O Si O O Si O O Si O O O Si O O O O O Si Si Si O O O O O Si O Si O Si O O O Si Si O O O Si Si O O Si O Si O O O O O O Si O O Si O O O O O O Si Hf O O Hf O Hf O Hf O O Hf O Hf O O O O O Hf Hf Hf O O Hf O O O Hf O Hf O Hf O O O O Hf Hf Hf Hf O Hf O O O Hf O O O O O Hf O Hf O O O O Hf O O O O Hf O O O O O Hf O O O Pb O Ti Ti Ti Ti Pb O O O O Pb O O Pb O O O O", "tags": "00010110100001111010110111100011010001011100000110011110100001100101011122221121112222111111222122112222111122111222211221212211111221112122221111111111111111111111", "positions_angstrom": [[9.705, 2.914, 5.148], [5.353, 4.503, 6.559], [2.316, 9.972, 5.672], [4.604, 4.672, 10.67], [0.91, 6.389, 7.488], [9.141, 5.989, 12.594], [6.246, 0.329, 11.326], [0.956, 6.766, 5.889], [1.513, 6.889, 11.561], [6.154, 0.969, 7.754], [7.594, 1.298, 5.586], [10.492, 2.656, 8.298], [0.578, 3.699, 7.203], [7.789, 8.454, 10.154], [3.777, 1.646, 11.193], [1.433, 7.108, 9.952], [1.343, 9.941, 10.446], [9.18, 1.547, 5.924], [5.586, 10.229, 9.95], [6.654, 5.392, 6.179], [2.83, 2.979, 11.422], [1.879, 9.791, 11.998], [1.204, 1.643, 8.676], [1.186, 10.011, 13.471], [6.55, 9.484, 12.229], [5.246, 1.484, 11.911], [6.993, 3.97, 10.518], [7.882, 5.614, 7.185], [3.874, 9.891, 6.209], [2.011, 6.292, 8.674], [0.093, 6.697, 12.334], [6.204, 6.41, 9.718], [5.508, 2.968, 6.042], [8.943, 5.539, 14.165], [10.183, 0.298, 5.575], [0.75, 9.684, 6.138], [4.953, 0.424, 5.506], [7.662, 7.04, 9.426], [9.308, 1.839, 7.523], [3.035, 4.484, 10.753], [9.641, 0.271, 9.624], [2.339, 5.502, 11.836], [0.666, 5.363, 5.066], [6.073, 1.426, 6.188], [3.725, 6.947, 6.371], [9.153, 5.271, 6.34], [5.13, 4.514, 8.18], [2.307, 4.798, 9.324], [8.525, 4.411, 10.043], [10.303, 4.247, 5.881], [4.221, 5.457, 5.914], [9.782, 3.436, 9.562], [0.673, 0.108, 9.118], [9.17, 9.589, 11.985], [5.863, 4.805, 9.628], [3.804, 10.355, 7.773], [10.213, 1.493, 11.905], [2.442, 7.147, 5.435], [4.506, 8.368, 6.134], [0.769, 9.697, 7.771], [0.193, 8.203, 5.672], [7.879, 8.642, 11.762], [7.667, 1.057, 11.097], [7.91, 7.113, 7.835], [4.909, 0.551, 8.723], [2.285, 8.202, 12.124], [7.689, 4.542, 8.406], [4.044, 1.659, 9.579], [3.37, 6.848, 7.968], [3.044, 0.41, 11.939], [8.823, 6.063, 10.034], [9.198, 0.524, 11.168], [0.94, 6.54, 23.496], [0.931, 2.538, 21.927], [0.939, 5.063, 22.112], [4.438, 1.286, 23.508], [4.613, 3.527, 18.169], [2.631, 10.172, 18.567], [2.689, 5.389, 23.928], [0.953, 2.143, 19.923], [9.879, 4.22, 16.57], [8.076, 10.434, 14.857], [6.187, 3.949, 22.402], [6.19, 0.138, 23.934], [0.936, 1.283, 23.507], [7.936, 10.316, 22.113], [6.386, 1.111, 16.761], [2.81, 3.643, 20.178], [2.716, 8.912, 20.279], [0.968, 6.059, 18.276], [6.263, 4.985, 18.396], [4.538, 2.245, 19.782], [7.938, 6.539, 23.498], [4.434, 7.787, 21.92], [0.938, 10.318, 22.106], [9.664, 4.992, 18.69], [2.686, 2.58, 23.882], [7.933, 2.539, 21.922], [0.788, 1.724, 15.325], [9.839, 10.178, 18.324], [6.19, 7.829, 23.875], [7.937, 1.288, 23.506], [4.439, 10.314, 22.119], [2.688, 3.947, 22.406], [9.632, 3.686, 20.334], [4.269, 0.878, 18.124], [4.357, 6.078, 18.108], [9.681, 6.438, 20.111], [6.187, 9.201, 22.403], [9.687, 9.204, 22.392], [5.997, 10.034, 18.156], [2.683, 4.884, 18.539], [8.998, 1.329, 17.405], [4.438, 6.534, 23.503], [2.681, 7.832, 23.873], [9.68, 2.583, 23.884], [7.933, 7.789, 21.913], [0.958, 7.497, 19.827], [2.712, 6.355, 20.053], [9.689, 5.394, 23.926], [4.437, 5.063, 22.112], [10.266, 9.64, 16.254], [9.688, 7.834, 23.863], [4.43, 7.459, 19.814], [4.434, 2.535, 21.923], [2.686, 9.2, 22.398], [2.613, 9.954, 16.251], [6.21, 6.4, 19.891], [9.657, 8.946, 20.186], [6.139, 8.926, 20.078], [7.96, 7.673, 19.734], [9.689, 0.139, 23.924], [6.188, 5.388, 23.926], [0.81, 3.583, 18.577], [7.999, 9.212, 18.189], [7.977, 2.331, 19.822], [2.683, 0.137, 23.927], [4.218, 8.802, 18.25], [7.937, 5.066, 22.11], [0.94, 7.788, 21.909], [6.185, 2.58, 23.877], [9.686, 3.951, 22.407], [6.152, 3.643, 20.248], [0.993, 8.93, 18.407], [5.988, 8.874, 16.434], [4.038, 7.974, 16.099], [6.361, 1.124, 19.597], [8.282, 4.516, 15.56], [1.083, 10.372, 15.287], [7.971, 1.321, 15.883], [0.773, 2.893, 16.76], [8.087, 8.394, 15.618], [9.103, 4.532, 11.811], [6.686, 4.925, 16.321], [8.069, 6.288, 18.177], [7.935, 3.722, 18.402], [4.473, 2.241, 16.241], [9.68, 1.105, 19.9], [1.107, 1.09, 18.036], [0.271, 3.2, 12.949], [8.077, 2.891, 14.864], [2.705, 1.092, 20.086], [2.302, 3.793, 16.632], [8.016, 7.2, 12.497]]}, "structure_after_r2SCAN": {"cell_angstrom": [10.5, 10.5, 29.0], "elements": "O Si O O O Si Si Si Si O O Si O O Si O O Si O O O Si O O O O O Si Si Si O O O O O Si O Si O Si O O O Si Si O O O Si Si O O Si O Si O O O O O O Si O O Si O O O O O O Si Hf O O Hf O Hf O Hf O O Hf O Hf O O O O O Hf Hf Hf O O Hf O O O Hf O Hf O Hf O O O O Hf Hf Hf Hf O Hf O O O Hf O O O O O Hf O Hf O O O O Hf O O O O Hf O O O O O Hf O O O Pb O Ti Ti Ti Ti Pb O O O O Pb O O Pb O O O O", "tags": "00010110100001111010110111100011010001011100000110011110100001100101011122221121112222111111222122112222111122111222211221212211111221112122221111111111111111111111", "positions_angstrom": [[9.705, 2.914, 5.148], [5.353, 4.503, 6.559], [2.316, 9.972, 5.672], [4.631, 4.685, 10.666], [0.91, 6.389, 7.488], [9.207, 6.074, 12.486], [6.3, 0.387, 11.308], [0.956, 6.766, 5.889], [1.589, 6.937, 11.516], [6.154, 0.969, 7.754], [7.594, 1.298, 5.586], [10.492, 2.656, 8.298], [0.578, 3.699, 7.203], [7.745, 8.493, 10.123], [3.872, 1.709, 11.139], [1.463, 7.148, 9.92], [1.452, 9.955, 10.37], [9.18, 1.547, 5.924], [5.593, 10.263, 9.967], [6.654, 5.392, 6.179], [2.881, 2.997, 11.403], [2.051, 9.806, 11.869], [1.204, 1.643, 8.676], [1.363, 10.102, 13.316], [6.576, 9.542, 12.233], [5.347, 1.603, 11.857], [7.01, 3.983, 10.515], [7.882, 5.614, 7.185], [3.874, 9.891, 6.209], [2.011, 6.292, 8.674], [0.141, 6.807, 12.226], [6.208, 6.417, 9.713], [5.508, 2.968, 6.042], [9.164, 5.705, 14.085], [10.183, 0.298, 5.575], [0.75, 9.684, 6.138], [4.953, 0.424, 5.506], [7.652, 7.069, 9.415], [9.308, 1.839, 7.523], [3.065, 4.507, 10.742], [9.68, 0.251, 9.623], [2.391, 5.543, 11.82], [0.666, 5.363, 5.066], [6.073, 1.426, 6.188], [3.725, 6.947, 6.371], [9.153, 5.271, 6.34], [5.13, 4.514, 8.18], [2.302, 4.802, 9.331], [8.536, 4.436, 10.032], [10.303, 4.247, 5.881], [4.221, 5.457, 5.914], [9.795, 3.452, 9.563], [0.698, 0.113, 9.096], [9.216, 9.56, 11.933], [5.882, 4.808, 9.614], [3.804, 10.355, 7.773], [10.3, 1.474, 11.883], [2.442, 7.147, 5.435], [4.506, 8.368, 6.134], [0.769, 9.697, 7.771], [0.193, 8.203, 5.672], [7.88, 8.681, 11.722], [7.738, 1.07, 11.088], [7.91, 7.113, 7.835], [4.909, 0.551, 8.723], [2.423, 8.22, 12.047], [7.689, 4.542, 8.406], [4.093, 1.724, 9.527], [3.37, 6.848, 7.968], [3.24, 0.39, 11.823], [8.823, 6.1, 10.018], [9.263, 0.521, 11.169], [1.694, 6.791, 22.959], [1.686, 2.788, 21.391], [1.694, 5.314, 21.575], [5.192, 1.537, 22.972], [5.277, 3.796, 17.738], [3.358, 10.441, 18.014], [3.444, 5.64, 23.391], [1.74, 2.424, 19.396], [10.707, 4.519, 16.073], [8.595, 10.636, 14.413], [6.941, 4.2, 21.865], [6.944, 0.388, 23.398], [1.69, 1.534, 22.971], [8.69, 10.567, 21.577], [7.053, 1.417, 16.232], [3.533, 3.903, 19.694], [3.463, 9.172, 19.734], [1.728, 6.347, 17.765], [6.946, 5.216, 18.008], [5.278, 2.443, 19.265], [8.692, 6.79, 22.962], [5.189, 8.037, 21.384], [1.692, 10.569, 21.57], [10.442, 5.282, 18.145], [3.441, 2.83, 23.346], [8.687, 2.79, 21.386], [1.522, 2.06, 14.866], [10.528, 10.452, 18.029], [6.944, 8.08, 23.339], [8.691, 1.538, 22.97], [5.193, 10.565, 21.582], [3.442, 4.198, 21.87], [10.35, 3.973, 19.742], [5.022, 1.1, 17.678], [5.134, 6.354, 17.641], [10.4, 6.73, 19.535], [6.942, 9.452, 21.867], [10.441, 9.454, 21.856], [6.688, 10.322, 17.642], [3.456, 5.17, 18.072], [9.404, 1.549, 17.349], [5.193, 6.784, 22.966], [3.436, 8.083, 23.336], [10.434, 2.834, 23.348], [8.688, 8.04, 21.377], [1.711, 7.768, 19.296], [3.46, 6.624, 19.553], [10.443, 5.645, 23.389], [5.191, 5.314, 21.576], [10.724, 10.19, 15.93], [10.442, 8.085, 23.326], [5.166, 7.76, 19.282], [5.189, 2.786, 21.386], [3.441, 9.451, 21.862], [3.243, 10.169, 15.797], [6.958, 6.683, 19.434], [10.393, 9.195, 19.719], [6.838, 9.199, 19.554], [8.666, 7.905, 19.202], [10.443, 0.39, 23.387], [6.942, 5.638, 23.39], [1.627, 3.882, 18.046], [8.732, 9.415, 17.742], [8.775, 2.565, 19.168], [3.437, 0.388, 23.39], [4.928, 9.055, 17.69], [8.692, 5.317, 21.574], [1.694, 8.039, 21.373], [6.939, 2.831, 23.34], [10.44, 4.202, 21.87], [6.963, 3.915, 19.682], [1.687, 9.202, 17.901], [6.78, 9.107, 15.978], [4.816, 8.292, 15.493], [7.108, 1.403, 19.105], [8.824, 4.598, 15.477], [1.672, 10.702, 15.002], [8.722, 1.418, 15.549], [1.636, 3.315, 16.224], [8.884, 8.599, 15.237], [9.106, 4.597, 11.773], [7.046, 4.831, 15.897], [8.746, 6.496, 17.59], [8.697, 4.018, 17.695], [5.473, 3.005, 15.571], [10.494, 1.373, 19.564], [1.795, 1.366, 17.533], [0.366, 3.273, 12.788], [8.894, 3.031, 14.605], [3.438, 1.346, 19.573], [3.145, 4.219, 16.078], [8.031, 7.236, 12.449]]}, "run_times": ["melt and quench of 2 cells with the learned potential PET-MAD, 64 runs (164 atoms): 3,334 to 6,077 s each on 4 vCPUs (AMD EPYC).", "r²SCAN relaxation, 127 runs (164 atoms): 115 to 1,108 s each on 16 vCPUs (AMD EPYC, Intel Xeon).", "HSE06 single point, 4 runs (164 atoms): 477 to 693 s each on 16 vCPUs (AMD EPYC)."]}